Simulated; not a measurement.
{"material": "perovskite SrTiO₃ with 1 In for Ti and 1 Ta for Ti in 4 formula units, in the lowest arrangement found, stress-free", "wanted": "its permittivity, soft modes and gap, as a capacitor's dielectric", "series": ["perovskite SrTiO₃ with 1 M for Ti and 1 Ta for Ti in 4 formula units, in the lowest arrangement found, stress-free: M changes", "perovskite SrTiO₃ with n times 1 In for Ti and 1 Ta for Ti, in the lowest arrangement found, stress-free: the share changes", "perovskite SrTiO₃ with 1 In for Ti and 1 M for Ti in 4 formula units, in the lowest arrangement found, stress-free: M changes", "perovskite SrTiO₃ with 1 In for Ti in 4 formula units, made neutral, in the lowest arrangement found, stress-free: what makes it neutral changes"], "method": "Plane-wave PAW DFT in VASP 6.6.1 (a patched build, r10), at 0 K and without spin, in a neutral periodic cell, Sr₄Ti₂InTaO₁₂. It has a cutoff of 600 eV, mostly the GW potentials, a correction for Pulay stress, and 16 k-points, moved a quarter of a step off Γ. The learned potential PET-MAD relaxed all 3 distinct arrangements of the added and missing atoms. It then searched for distortions from 40 shaken starts, and PBEsol relaxed its lowest 2 minima and went on from the lowest. As the cell repeats, its added In and Ta atoms form endless sheets of sites under 4 Å apart. Each functional relaxed the atoms and the lattice itself, and went on downhill wherever a vibration at Γ was unstable, alone or with a strain, whose stiffness was taken from the learned potential. So only distortions with this cell's period were tried. Force constants are by central differences: along all 57 directions in PBEsol, and along the soft and polar ones (12 in r²SCAN+rVV10 and 19 in the LDA) in the others, with PBEsol's between the rest. Optical permittivities and Born charges are by perturbation theory, which VASP doesn't have for meta-GGAs. So each permittivity that is labelled r²SCAN+rVV10 has that functional's structure and forces, but PBEsol's optical part and Born charges on that structure. For fields of 1 MV/cm, the atoms are relaxed at fixed strain under the field's forces on their zero-field Born charges, with the symmetry that the field leaves. Gaps are on a finer mesh through Γ. A hybrid's is for the r²SCAN+rVV10 structure, as PBEsol's gap there plus the hybrid's change from it on a coarse mesh. The dielectric-dependent hybrid is PBE0 with its share of exact exchange set to 1 over PBEsol's mean optical permittivity there.", "definitions": "Permittivities are relative and at fixed strain, for one domain with classical ions at 0 K, and have no part from moving walls, hopping defects or carriers. a, b and c are the conventional axes of the ideal perovskite structure, as this cell deforms them. Where it shears them, values along a, b and c are along the three perpendicular directions that lie nearest to them. A mean is a third of the trace. A numerical range is for every force constant being 0.1 eV/Å² stiffer or softer, and a permittivity is given as over a value where a direction that carries a dipole is too flat to resolve. The permittivity between two fields is the change in electric displacement over the change in field, each applied to the relaxed cell. An axis's soft mode is the lowest transverse vibration that gives at least a tenth of the ions' permittivity along it, or else the one that gives most. Where several give about a tenth, a slight change in the forces can change which that is. A negative frequency is an imaginary one. A polar distortion is one that allows a polarisation which the ions on their ideal sites wouldn't, and may be only a dopant's off-centring. Shifts are from the nearest ideal sites, less the anions' mean shift. Their polarisation has no part from the electrons, and includes that of the atoms that move around a dopant or vacancy, which isn't ferroelectricity. Space groups hold within 0.012 Å, and coordinations are Hoppe's effective ones. A cell's framework is the bonds of the cations on Ti's sites, up to 1.3 times each one's mean length. The cell counts as its phase while it keeps most of the ideal framework's bonds, gains few others, and keeps roughly its shape, so it may be tilted, distorted, or rebuilt around a dopant.", "known_errors": ["Against measurements, where the first method is judged by marks that were set beforehand. In these checks alone, a cell with any polar distortion counts as having a 1/ε of 0, since none of the measured crystals is ferroelectric.", "1/ε of titanates and KTaO₃ at room temperature, in r²SCAN+rVV10, PBEsol and the LDA: 5 values are off by a mean 46%, 61% and 32%, or with signs −43%, −61% and −12% (mark 20%). That misses. Scored again afterwards, with each polar cell's own permittivity: 5 values are off by a mean 36%, 42% and 32%, or with signs −33%, −41% and −12%.", "1/ε of rutile, titanates and BaZrO₃ under 50 K, in r²SCAN+rVV10, PBEsol and the LDA: 6 values are off by a mean 32%, 49% and 31%, or with signs −27%, −49% and −2.7% (mark 20%). That misses.", "1/ε between undoped oxides or their axes, in r²SCAN+rVV10, PBEsol and the LDA: 20 changes are off by 23%, 24% and 26% of their mean size (mark 50%); the sign is right in 20, 20 and 20 of 20 (mark 80%). That passes. Scored again afterwards, with each polar cell's own permittivity: 20 changes are off by 24%, 26% and 26% of their mean size; the sign is right in 20, 19 and 20 of 20.", "1/ε with doping or alloying, in rutile, perovskites and MgO, where Al in rutile has only a sign, in r²SCAN+rVV10, PBEsol and the LDA: 7 changes are off by 132%, 122% and 136% of their mean size (mark 50%); the sign is right in 8, 5 and 7 of 10 (mark 80%). That misses. Scored again afterwards, with each polar cell's own permittivity: 7 changes are off by 62%, 72% and 63% of their mean size; the sign is right in 8, 6 and 7 of 10.", "Whether a crystal, alloy or strained film is ferroelectric when cold, in r²SCAN+rVV10, PBEsol and the LDA: it's right in 17, 15 and 17 of 19 (mark 80%). That passes.", "SrTiO₃'s permittivity between ±1 MV/cm at room temperature, from a fit that is probably extrapolated, and which of two directions in rutile a field lowers more, in r²SCAN+rVV10, PBEsol and the LDA: 1 value is off by 39%, 54% and 17%, or with signs 39%, 54% and 17% (mark 30%); the sign is right in 1, 1 and 1 of 1 (mark 100%). That misses.", "Undoped oxides' soft modes at room temperature, in r²SCAN+rVV10, PBEsol and the LDA: 11 values are off by a mean 17%, 27% and 15%, or with signs −14%, −27% and −9% (mark 15%). That misses.", "Undoped oxides' lattice constants at room temperature, in r²SCAN+rVV10, PBEsol and the LDA: 12 values are off by a mean 0.2%, 0.3% and 1.2%, or with signs −0.2%, −0.3% and −1.2% (mark 0.5%). That passes.", "Undoped oxides' optical permittivity, which for the first method is PBEsol's on its structure, in r²SCAN+rVV10, PBEsol and the LDA: 7 values are off by a mean 15%, 16% and 15%, or with signs 15%, 16% and 15% (mark 10%). That misses.", "Undoped oxides' gaps, mostly optical ones, in HSE06, the dielectric-dependent hybrid, r²SCAN+rVV10, PBEsol and the LDA: 18 values are off by a mean 8%, 6%, 29%, 42% and 40%, or with signs −2.6%, 3.0%, −29%, −42% and −40% (mark 10%); 11 changes are off by 38%, 20%, 38%, 48% and 43% of their mean size (mark 50%); the sign is right in 10, 11, 10, 9 and 10 of 11 (mark 80%). That passes.", "Undoped SrTiO₃ is slightly ferroelectric here in r²SCAN+rVV10 and PBEsol, but not in the LDA, so a change that undoes this can raise its permittivity. The real crystal isn't polar even when cold, because of its ions' quantum motion, which is left out here.", "A ferroelectric cell's permittivity is that of one frozen domain. So a dopant or strain that makes it more polar can lower it here, and yet raise it at room temperature, by bringing the Curie point nearer. No such permittivity has a check against measurements.", "A finer k-mesh moved a soft mode's force constant by up to 0.1 eV/Å² in rutile, anatase and SrTiO₃, which is about 3% of a permittivity of 100, and 30% of one of 1,000. Equivalent axes can differ by as much. Four cases were repeated whole on finer meshes, which moved their gaps by under 1%.", "In the first 63 repeats in Quantum ESPRESSO, with other potentials, PBEsol's 1/ε differed by a median 3%. Soft crystals differed more: KTaO₃'s permittivity was about 330 here and 2,500 there, and BaO's 109 and 75.", "A doped cell is one arrangement, and not an average over them. So the arrangement, and the cell's shape, can decide the sign of a change, and of a trend with the share.", "The learned potential slightly favours polar forms. Of the first 135 cells that were searched again from another seed, two ended lower, by 1 and 4 meV per formula unit. "], "doubts": ["Some of these results are doubtful; see the notes after them."], "static_permittivity_along_a_b_c": {"r²SCAN+rVV10": [68.8, 57.4, 76.7], "PBEsol": [61.6, 47.9, 81.3], "LDA": [155, 96.2, 74.3]}, "mean_static_permittivity": {"r²SCAN+rVV10": 67.7, "PBEsol": 63.6, "LDA": 109}, "principal_static_permittivities": {"r²SCAN+rVV10": [50.4, 72.9, 79.7], "PBEsol": [44.8, 60.8, 85.3], "LDA": [65.4, 97.9, 162]}, "optical_permittivity_along_a_b_c": {"PBEsol on the r²SCAN+rVV10 structure": [5.15, 5.14, 5.19], "PBEsol": [5.12, 5.1, 5.17], "LDA": [5.26, 5.23, 5.22]}, "along c (the most polarisable axis in PBEsol)": {"static_permittivity's_numerical_range": {"r²SCAN+rVV10": [73.0, 81.5], "PBEsol": [76.5, 88.4], "LDA": [69.6, "no upper bound"]}, "permittivity_between_fields_of_±1_MV_per_cm": {"r²SCAN+rVV10": 70.6, "PBEsol": 76.4, "LDA": 77.1}, "polarisation_gained_in_each_field_uC_per_cm2": {"r²SCAN+rVV10": [5.93, 6.4], "PBEsol": [6.07, 7.27], "LDA": [5.86, 7.62]}, "energy_stored_in_each_field_J_per_cm3": {"r²SCAN+rVV10": [2.82, 3.08], "PBEsol": [2.87, 3.57], "LDA": [2.82, 3.68]}}, "soft_mode_along_a_b_c_per_cm": {"r²SCAN+rVV10": [32, 117, 91], "PBEsol": [36, 115, 85], "LDA": [41, 91, 75]}, "its_share_of_the_ions'_permittivity": {"r²SCAN+rVV10": [0.14, 0.14, 0.19], "PBEsol": [0.2, 0.11, 0.13], "LDA": [0.22, 0.19, 0.16]}, "the_cell's_lowest_and_highest_optical_vibration_per_cm": {"PBEsol": [36, 824]}, "gap_eV": {"r²SCAN+rVV10": 2.79, "PBEsol": 2.51, "LDA": 2.21, "HSE06": 3.93, "dielectric-dependent hybrid": 4.17}, "dielectric-dependent_hybrid's_share_of_exact_exchange": 0.194, "space_group": {"r²SCAN+rVV10": "P1, with a polar distortion", "PBEsol": "P1, with a polar distortion", "LDA": "P1, with a polar distortion"}, "a_b_c_A": {"r²SCAN+rVV10": [3.974, 3.967, 3.995], "PBEsol": [3.978, 3.968, 3.982], "LDA": [3.931, 3.918, 3.957]}, "angles_deg": {"r²SCAN+rVV10": [89.8, 89.9, 90.0], "PBEsol": [89.8, 89.9, 90.0], "LDA": [89.8, 89.7, 90.0]}, "volume_per_formula_unit_A3": {"r²SCAN+rVV10": 62.98, "PBEsol": 62.87, "LDA": 60.95}, "mean_polar_shift_of_Ti_along_a_b_c_A": {"r²SCAN+rVV10": [-0.079, -0.079, 0.007], "PBEsol": [-0.095, -0.093, 0.014], "LDA": [-0.046, -0.056, 0.005]}, "polarisation_of_the_ions'_shifts_by_formal_charges_uC_per_cm2": {"r²SCAN+rVV10": 10.1, "PBEsol": 12.6, "LDA": 6.7}, "mean_angle_at_the_anions_that_join_octahedra_deg": {"r²SCAN+rVV10": 165.0, "PBEsol": 163.2, "LDA": 163.7}, "what_explains_them_in_r²SCAN+rVV10": {"by_element": {"Sr": {"mean_bond_A": 2.722, "shortest_bond_A": 2.509, "coordination": 10.0, "largest_shift_A": 0.13, "mean_PBEsol_born_charge_along_a_b_c_e": [2.53, 2.51, 2.61]}, "Ti": {"mean_bond_A": 1.95, "shortest_bond_A": 1.878, "coordination": 5.6, "largest_shift_A": 0.12, "mean_PBEsol_born_charge_along_a_b_c_e": [6.45, 6.43, 5.96]}, "In": {"mean_bond_A": 2.125, "shortest_bond_A": 2.119, "coordination": 6.0, "largest_shift_A": 0.03, "mean_PBEsol_born_charge_along_a_b_c_e": [3.92, 3.92, 4.2]}, "Ta": {"mean_bond_A": 1.976, "shortest_bond_A": 1.952, "coordination": 6.0, "largest_shift_A": 0.03, "mean_PBEsol_born_charge_along_a_b_c_e": [6.56, 6.56, 7.83]}, "O": {"largest_shift_A": 0.5, "mean_PBEsol_born_charge_along_a_b_c_e": [-2.79, -2.78, -2.87]}}, "framework's_bonds": {"ideal": 24, "lost": 0, "new": 0}, "valence_edge": {"over_the_mean_potential_at_the_oxygen_cores_eV": 121.96, "elements'_shares": {"O": 0.98}}, "conduction_edge": {"over_the_mean_potential_at_the_oxygen_cores_eV": 124.75, "elements'_shares": {"Ti": 0.9, "O": 0.08}}}, "changes": {"from": "perovskite SrTiO₃, stress-free", "1000 over the mean static permittivity": {"r²SCAN+rVV10": 13.3, "PBEsol": 12.6, "LDA": 7.7, "methods_agree_on_the_sign": "yes"}, "the permittivity between fields of ±1 MV/cm along the most polarisable axis": {"r²SCAN+rVV10": -168.4, "PBEsol": -190.6, "LDA": -117.9, "methods_agree_on_the_sign": "yes"}, "the gap, in eV": {"r²SCAN+rVV10": 0.41, "PBEsol": 0.39, "LDA": 0.23, "HSE06": 0.44, "dielectric-dependent hybrid": 0.75, "methods_agree_on_the_sign": "yes"}}, "r²SCAN+rVV10_structure": {"cell_A": [[3.973, 3.967, 0.011], [3.974, -3.967, -0.002], [-0.009, -0.012, -7.99]], "fractional_positions": {"Sr": "0.9907 0.9959 0.5127; 0.0008 0.0048 0.9867; 0.4894 0.5007 0.5108; 0.4951 0.4983 0.9872", "Ti": "0.9830 0.4998 0.7503; 0.4863 0.0003 0.7487", "In": "0.9996 0.5003 0.2498", "Ta": "0.5002 0.0001 0.2493", "O": "0.9998 0.5274 0.5148; 0.0198 0.4721 0.9854; 0.2657 0.2512 0.7336; 0.5160 0.9752 0.5025; 0.2042 0.1814 0.2678; 0.4913 0.0241 0.9981; 0.2519 0.7617 0.7570; 0.3201 0.7032 0.2422; 0.7598 0.2418 0.7433; 0.7462 0.7434 0.7673; 0.6813 0.2984 0.2582; 0.7988 0.8199 0.2343"}}, "notes_on_the_results": {"doubts": ["In the LDA a vibration that carries a dipole is so soft that the static permittivity along c (the most polarisable axis in PBEsol) is uncertain by more than 20%.", "In r²SCAN+rVV10, PBEsol and the LDA the cell is polar, so its permittivity may be a frozen ferroelectric's, and far from that at room temperature."]}, "run_times": ["a search with the learned potential PET-MAD (20 atoms): 154 s on 16 vCPUs (AMD EPYC).", "PBEsol relaxation in VASP, 3 runs (20 atoms): 239 to 724 s each on 16 vCPUs (AMD EPYC, Intel Xeon).", "PBEsol forces on displaced atoms in VASP, 7 runs (20 atoms): 713 to 1,331 s each on 16 vCPUs (AMD EPYC, Intel Xeon).", "r²SCAN+rVV10 relaxation in VASP, 2 runs (20 atoms): 672 to 1,219 s each on 16 vCPUs (AMD EPYC, Intel Xeon).", "PBEsol permittivity and Born charges by perturbation theory in VASP, 2 runs (20 atoms): 2,192 to 2,213 s each on 16 vCPUs (AMD EPYC).", "r²SCAN+rVV10 forces on displaced atoms in VASP, 5 runs (20 atoms): 488 to 928 s each on 16 vCPUs (AMD EPYC, Intel Xeon).", "r²SCAN+rVV10 relaxation under constant forces in VASP, 2 runs (20 atoms): 1,169 to 1,232 s each on 16 vCPUs (AMD EPYC, Intel Xeon).", "r²SCAN+rVV10 levels on a fine mesh in VASP (20 atoms): 323 s on 16 vCPUs (AMD EPYC).", "PBEsol relaxation under constant forces in VASP, 2 runs (20 atoms): 354 to 417 s each on 16 vCPUs (AMD EPYC).", "PBEsol levels on a fine mesh in VASP, 2 runs (20 atoms): 272 to 372 s each on 16 vCPUs (AMD EPYC).", "LDA relaxation in VASP (20 atoms): 598 s on 16 vCPUs (AMD EPYC).", "LDA forces on displaced atoms in VASP, 3 runs (20 atoms): 435 to 704 s each on 16 vCPUs (AMD EPYC, Intel Xeon).", "LDA permittivity and Born charges by perturbation theory in VASP (20 atoms): 1,802 s on 16 vCPUs (AMD EPYC).", "LDA relaxation under constant forces in VASP, 2 runs (20 atoms): 324 to 711 s each on 16 vCPUs (Intel Xeon).", "LDA levels on a fine mesh in VASP (20 atoms): 195 s on 16 vCPUs (Intel Xeon).", "HSE06 single point in VASP (20 atoms): 910 s on 32 vCPUs (Intel Xeon).", "dielectric-dependent hybrid single point in VASP (20 atoms): 622 s on 32 vCPUs (AMD EPYC)."]}